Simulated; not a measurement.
{"formula": "Sr3PtGa2", "space_group": "Pnma", "property": "plasma frequency and Fermi velocity", "method": {"name": "r²SCAN", "program": "The DFT code and BoltzTraP2 26.3.1", "known_error": "In our tests on 28 metals, its plasma frequencies missed the measured ones by 13% in the median and were mostly too high, most of all in the magnets Fe and FeSn, at 1.7 and 2.6 times the measured."}, "notes": ["BoltzTraP2 interpolated the bands from 915 irreducible k-points. The sums over the Fermi surface are at 300 K, without spin–orbit coupling. The plasma frequency is Drude's, unscreened. All electrons are taken to have one mean free path λ, which isn't calculated. Correlations that make electrons heavier are left out."], "structure": {"cell": {"a": 12.669, "b": 4.457, "c": 13.004}, "sites": [["Sr", "4c", 0.0653, 0.25, 0.1203], ["Sr", "4c", 0.2056, 0.25, 0.8001], ["Sr", "4c", 0.3887, 0.25, 0.0525], ["Pt", "4c", 0.1227, 0.25, 0.3644], ["Ga", "4c", 0.2877, 0.25, 0.4848], ["Ga", "4c", 0.4586, 0.25, 0.8097]], "relaxed_in": "r²SCAN", "starting_structure": "a calculated one from the Alexandria database"}, "values": {"plasma_frequency_eV": 2.26, "rms_fermi_velocity_1e5_m_per_s": 2.76, "resistivity_times_mean_free_path_1e-16_ohm_m2": 29.1, "lowest_plasma_frequency_eV": 1.29, "highest_plasma_frequency_eV": 3.41, "resistivity_times_mean_free_path_along_best_axis_1e-16_ohm_m2": 13.8, "resistivity_times_mean_free_path_along_worst_axis_1e-16_ohm_m2": 69.4}, "ground_state": {"method": "r²SCAN", "program": "dft", "energy_above_hull_meV_per_atom": 48, "magnetic_order": "none"}, "notes_on_the_results": {"notes": ["The plasma frequency is 3.41 eV along b, 1.42 along a and 1.29 along c, with a root mean square of 2.26. On their own k-mesh, these sums have 0.79 states per eV and atom at the Fermi level.", "The resistivity times λ is 13.8 × 10⁻¹⁶ Ω m² along b, 62.3 along a and 69.4 along c, with a harmonic mean of 29.1."]}, "run_times": {"this_property": ["r²SCAN single point with band energies, 9 runs (24 atoms, 81 k-points): from 23 s (bands at 65 k-points) to 5.1 min (bands at 915 k-points) on 16 vCPUs, summing to 17 min.", "BoltzTraP2, band interpolation and Boltzmann transport, 5 runs (24 atoms, 15 bands): from 3 s (144 irreducible k-points) to 8 s (915 irreducible k-points) on 4 vCPUs (AMD EPYC), summing to 26 s.", "Together these used 4.6 vCPU-hours."]}}